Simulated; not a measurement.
{"material": "amorphous Si₃₅N₃₀C₂₀H₁₅ at 2.798 g/cm³", "family": "covalent amorphous films", "design": {"base": "Si", "second": "N", "second_percent": 30, "third": "C", "third_percent": 20, "fourth": "H", "fourth_percent": 15, "packing": 101}, "nominal_atomic_percent": {"C": 20.0, "H": 15.0, "N": 30.0, "Si": 35.0}, "method": "One cell of this glass, which learned potentials quenched from the melt and DFT then relaxed. One cell's values scatter about the glass's. Springs hindered gas molecules from forming while it was hot, and where there is Si they also hinder any O from bonding to C or H. The density is an input. So fast a quench leaves far more dangling bonds than a real film has, and the composition may really crystallise or unmix. VASP then calculated the cells in r²SCAN+rVV10 at one k-point, without spin. A cell counts as relaxed if no force is over 0.15 eV/Å. A learned potential proposes how the ions follow a strain or a field, and directions in which it slides are pinned. That can leave one cell's modulus a fifth too high. The moduli are Voigt's averages, an upper bound. Neighbours are counted within 0.4 Å of the sum of their covalent radii but not across four-membered rings, and their means are over the atoms other than hydrogen. The mean bond length averages each kind of bond's median, and leaves out bonds to hydrogen. The formation energy is from the elements' crystals and molecules, whose runs had their own cutoff and k-meshes, with no correction. The electrons' responses are plain r²SCAN's. The spectrum is of independent electrons on a finer mesh, with the empty bands raised by HSE06's shift. The index is at 633 nm, from ε∞ in a finite field, with that spectrum's dispersion. A defect's absorption can pull a cell's index below √ε∞.", "check_against_measurements": {"summary": "Against measurements on deposited films, at their measured densities, this method's mean error, and its root-mean-square error in a change, were: Young's modulus 15% high and 31% (9 cases, and 4 with no value); index 31% high and 76% (10 cases, and 7 with no value); dielectric constant κ 4% low and 23% (13 cases, and 1 with no value). Over amorphous materials of all sorts, they were 1% high and 2% for 50 bond lengths, and 1% high and 13% for 53 coordination numbers. The index did no better than predicting no change. No formation energy or thermal conductivity was compared.", "properties": {"Young's modulus": {"bar": "missed, with an error in a change of 31%, against a bar of 22% and 143% for predicting no change", "least_change_taken_as_resolved": "37%"}, "dielectric constant κ": {"bar": "missed, with an error in a change of 23%, against a bar of 15% and 40% for predicting no change", "least_change_taken_as_resolved": "27%"}, "mean bond length": {"bar": "missed, with an error in a change of 2.7% among films, against a bar of 2% and 22% for predicting no change", "least_change_taken_as_resolved": "4%"}, "mean coordination number": {"bar": "missed, with an error in a change of 13% (15% among films), against a bar of 10% and 69% for predicting no change", "least_change_taken_as_resolved": "17%"}}, "failed": {"refractive index": "an error in a change of 76%, against a bar of 3.5% and 18% for predicting no change"}}, "atoms_in_the_cell": {"C": 22, "H": 17, "N": 33, "Si": 39}, "density_g_per_cm3": 2.798, "youngs_modulus_gpa": 245.362, "mean_coordination": 3.628, "mean_bond_length_angstrom": 1.783, "formation_energy_ev_per_atom": -0.5, "pressure_gpa": -0.707, "bulk_modulus_gpa": 161.455, "shear_modulus_gpa": 98.403, "failures": [], "structure_from_the_learned_potential": {"cubic_cell_side_angstrom": 10.296, "positions_angstrom": {"C": [[9.609, 4.535, 8.0], [4.221, 9.762, 6.315], [10.282, 8.26, 4.467], [0.178, 5.124, 9.004], [9.376, 7.346, 3.669], [9.324, 0.502, 0.799], [2.606, 3.293, 9.068], [4.961, 6.276, 5.313], [3.595, 6.325, 2.76], [3.979, 8.796, 3.812], [5.441, 5.564, 7.914], [3.614, 9.954, 1.791], [6.733, 2.635, 5.348], [8.096, 3.181, 4.782], [6.478, 4.354, 8.108], [9.861, 2.039, 8.548], [9.516, 3.215, 7.617], [8.11, 4.338, 3.759], [2.218, 1.208, 7.375], [3.061, 8.785, 2.616], [3.167, 7.466, 1.802], [6.093, 1.444, 2.846]], "H": [[7.429, 4.651, 7.674], [4.02, 7.659, 1.151], [7.764, 0.872, 7.622], [4.347, 8.7, 6.086], [8.779, 2.138, 2.67], [9.057, 4.24, 3.208], [6.953, 1.561, 5.35], [5.528, 1.275, 1.946], [7.36, 4.134, 2.994], [7.035, 1.887, 2.537], [5.045, 8.717, 3.544], [7.8, 9.434, 4.587], [4.699, 9.759, 1.802], [6.836, 10.182, 5.886], [3.536, 0.588, 2.364], [6.327, 0.476, 3.299], [8.412, 2.34, 4.171]], "N": [[0.775, 2.362, 5.35], [5.837, 1.294, 7.892], [9.714, 0.227, 6.168], [4.574, 1.652, 0.045], [10.196, 7.192, 7.221], [3.923, 9.466, 9.163], [2.888, 6.138, 9.619], [6.73, 6.525, 2.79], [2.429, 4.702, 6.891], [2.762, 3.491, 1.478], [2.124, 4.149, 4.033], [7.327, 2.463, 10.152], [7.731, 6.406, 5.95], [9.239, 9.386, 8.749], [1.818, 10.224, 4.704], [2.082, 6.778, 5.308], [10.178, 4.988, 5.528], [8.335, 7.982, 0.902], [4.442, 3.32, 6.549], [3.621, 1.766, 4.294], [0.379, 6.289, 1.194], [5.115, 4.436, 0.153], [7.933, 5.253, 0.405], [10.072, 3.337, 0.787], [6.135, 8.429, 7.664], [1.117, 8.426, 9.908], [6.619, 9.919, 9.985], [5.708, 7.205, 10.29], [1.008, 1.738, 2.725], [4.861, 4.115, 3.341], [1.742, 0.952, 0.084], [1.594, 8.903, 7.264], [0.488, 9.026, 1.997]], "Si": [[5.579, 8.666, 9.302], [9.053, 2.135, 10.253], [9.762, 5.071, 0.334], [5.875, 10.069, 6.962], [1.029, 0.79, 5.994], [1.271, 2.625, 1.324], [0.628, 9.856, 0.52], [1.853, 7.054, 0.488], [9.22, 9.794, 4.621], [1.385, 1.877, 8.875], [3.248, 4.533, 2.802], [5.311, 5.795, 3.414], [1.933, 4.975, 8.704], [8.031, 6.213, 4.119], [3.86, 3.232, 0.13], [1.357, 9.066, 3.461], [6.202, 6.859, 6.719], [6.804, 4.113, 9.932], [3.023, 9.821, 7.65], [3.549, 0.069, 4.74], [1.928, 2.415, 4.078], [1.562, 5.133, 5.351], [4.681, 5.922, 9.609], [3.548, 7.114, 4.486], [6.13, 1.274, 9.615], [9.741, 7.61, 1.933], [9.24, 5.887, 6.717], [9.671, 3.317, 5.787], [0.932, 7.854, 6.008], [3.473, 0.307, 0.116], [5.249, 2.577, 4.039], [7.121, 6.743, 1.051], [4.284, 5.045, 6.557], [3.001, 2.922, 7.312], [0.328, 8.376, 8.381], [9.127, 0.493, 7.747], [9.637, 0.952, 2.665], [8.289, 9.464, 10.289], [6.014, 2.834, 7.04]]}}, "structure_relaxed_by_dft": {"cubic_cell_side_angstrom": 10.296, "positions_angstrom": {"C": [[9.656, 4.562, 7.993], [4.234, 9.778, 6.312], [10.288, 8.307, 4.451], [0.172, 5.217, 9.007], [9.335, 7.378, 3.676], [9.326, 0.496, 0.812], [2.605, 3.291, 9.066], [4.96, 6.27, 5.306], [3.597, 6.327, 2.752], [3.973, 8.791, 3.82], [5.428, 5.569, 7.918], [3.626, 9.957, 1.8], [6.734, 2.631, 5.348], [8.087, 3.161, 4.767], [6.486, 4.382, 8.113], [9.873, 2.028, 8.565], [9.546, 3.229, 7.659], [8.099, 4.331, 3.754], [2.225, 1.196, 7.383], [3.062, 8.792, 2.616], [3.17, 7.482, 1.802], [6.097, 1.443, 2.846]], "H": [[7.427, 4.678, 7.652], [4.029, 7.67, 1.154], [7.76, 0.848, 7.655], [4.382, 8.725, 6.062], [8.773, 2.173, 2.622], [9.06, 4.259, 3.214], [6.911, 1.542, 5.36], [5.529, 1.28, 1.942], [7.362, 4.118, 2.971], [7.046, 1.892, 2.554], [5.047, 8.699, 3.563], [7.793, 9.485, 4.649], [4.714, 9.761, 1.808], [6.869, 10.181, 5.903], [3.539, 0.601, 2.361], [6.321, 0.473, 3.31], [8.399, 2.319, 4.147]], "N": [[0.778, 2.38, 5.375], [5.847, 1.297, 7.902], [9.728, 0.232, 6.177], [4.572, 1.643, 0.047], [10.119, 7.248, 7.136], [3.939, 9.468, 9.163], [2.896, 6.128, 9.629], [6.729, 6.511, 2.771], [2.428, 4.676, 6.875], [2.759, 3.481, 1.473], [2.124, 4.139, 4.028], [7.325, 2.462, 10.149], [7.698, 6.375, 5.941], [9.265, 9.372, 8.774], [1.819, 10.253, 4.707], [2.061, 6.756, 5.296], [10.161, 4.974, 5.5], [8.345, 7.965, 0.893], [4.456, 3.309, 6.562], [3.627, 1.767, 4.286], [0.4, 6.291, 1.226], [5.117, 4.419, 0.145], [7.933, 5.253, 0.409], [10.069, 3.345, 0.785], [6.126, 8.419, 7.668], [1.125, 8.41, 9.905], [6.63, 9.914, 9.982], [5.711, 7.194, 10.288], [0.982, 1.745, 2.73], [4.855, 4.115, 3.33], [1.751, 0.93, 0.086], [1.622, 8.845, 7.282], [0.495, 9.039, 1.983]], "Si": [[5.583, 8.657, 9.309], [9.054, 2.127, 10.259], [9.777, 5.091, 0.335], [5.886, 10.067, 6.967], [1.035, 0.804, 6.006], [1.256, 2.644, 1.336], [0.624, 9.842, 0.491], [1.85, 7.05, 0.492], [9.22, 9.808, 4.623], [1.396, 1.865, 8.888], [3.238, 4.531, 2.791], [5.311, 5.792, 3.402], [1.912, 4.979, 8.715], [8.037, 6.232, 4.11], [3.857, 3.226, 0.126], [1.346, 9.104, 3.45], [6.188, 6.851, 6.711], [6.812, 4.119, 9.939], [3.03, 9.8, 7.649], [3.549, 0.072, 4.741], [1.92, 2.407, 4.081], [1.544, 5.113, 5.339], [4.672, 5.911, 9.613], [3.528, 7.101, 4.486], [6.133, 1.266, 9.625], [9.741, 7.609, 1.964], [9.229, 5.894, 6.676], [9.651, 3.307, 5.795], [0.931, 7.868, 5.978], [3.474, 0.295, 0.122], [5.247, 2.586, 4.034], [7.122, 6.738, 1.049], [4.276, 5.03, 6.549], [3.005, 2.914, 7.315], [0.327, 8.311, 8.379], [9.134, 0.474, 7.756], [9.611, 0.969, 2.665], [8.297, 9.45, 0.009], [6.036, 2.839, 7.055]]}}, "run_times": ["melt and quenches on learned NEPs in LAMMPS, and an anneal on PET-MAD-S 1.6, 6 runs (111 to 115 atoms): 3,332 to 6,141 s each on 4 vCPUs (AMD EPYC, Intel Xeon).", "r²SCAN+rVV10 relaxation in VASP, 6 runs (111 to 115 atoms): 278 to 1,634 s each on 16 vCPUs (AMD EPYC).", "r²SCAN response to a field in VASP, 4 runs (111 to 115 atoms): 910 to 2,537 s each on 16 vCPUs (AMD EPYC).", "r²SCAN+rVV10 force constants in VASP, 4 runs (111 to 115 atoms): 465 to 769 s each on 16 vCPUs (AMD EPYC, Intel Xeon).", "r²SCAN+rVV10 elastic constants in VASP, 6 runs (111 to 115 atoms): 710 to 1,248 s each on 16 vCPUs (AMD EPYC).", "HSE06 levels in VASP, 4 runs (111 to 115 atoms): 107 to 136 s each on 16 vCPUs (AMD EPYC).", "r²SCAN optical spectrum in VASP, 4 runs (111 to 115 atoms): 243 to 466 s each on 16 vCPUs (AMD EPYC, Intel Xeon)."]}